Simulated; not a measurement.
{"formula": "PtCu4Zn4", "space_group": "I4/mmm", "property": "orbital make-up of the electronic states", "method": {"name": "r²SCAN, with Löwdin's projections of the states", "program": "our DFT code", "known_error": "In our tests on 61 crystals, our DFT code and VASP agreed within 0.05 eV on a centre and 1 point on a share nine times in ten, but another choice of orbitals often changes a share by 10 to 60% of itself, and typically moves a centre by 0.1 eV, or by 0.3 for an early metal's d and 0.7 for a metal's p."}, "notes": ["Our DFT code projects the states on free atoms' orbitals, made orthogonal by Löwdin's method, and our own script averages over energy, so counts and shares are approximate.", "A shell's centre is the mean energy of the middle 80% of its filled states, over all its element's atoms, and its marks are the means around their 10% and 90% points. Its count includes its share of the bonds, so a formally empty shell has one too.", "In our tests against measurement (in arXiv:1505.05245 and arXiv:2007.11150), r²SCAN put the d states of Zn and Cd 1.6 to 3.2 eV too high.", "Energies are from the Fermi level, and states are counted down to −12 eV, or −17 for Zn 3d. A shell may have gaps between its marks, so its centre is a mean and needn't be a level. Weight in a distant band can pull a mark far out, and the centre too.", "Densities of states are of both spins, and are converged to about 5%, except beside narrow peaks and in dips. Those at the Fermi level are averaged over about 0.1 eV, so beside a steep edge they take in its tail.", "These states are calculated without spin–orbit coupling, which would split Pt 5d."], "caution": "Some of these results are doubtful; see the notes after them.", "structure": {"cell": {"a": 7.896, "c": 3.699}, "sites": [["Pt", "2a", 0, 0, 0], ["Cu", "8i", 0.3402, 0, 0], ["Zn", "8h", 0.3306, 0.3306, 0]], "relaxed_in": "r²SCAN", "starting_structure": "a calculated one from the Alexandria database"}, "values": {"filled_shells": {"Pt 5d": {"electrons_per_atom": 9.4, "centre_eV": -3.63, "lower_mark_eV": -6.2, "upper_mark_eV": -1.8}, "Cu 3d": {"electrons_per_atom": 9.8, "centre_eV": -3.21, "lower_mark_eV": -4.5, "upper_mark_eV": -2.2}, "Zn 3d": {"electrons_per_atom": 10.0, "centre_eV": -7.81, "lower_mark_eV": -8.3, "upper_mark_eV": -7.1}}, "states_at_the_fermi_level_per_eV_per_atom": 0.31, "mean_states_per_eV_per_atom_in_ranges_from_the_fermi_level": {"−1.5 to 0 eV": 0.29, "−0.3 to 0 eV": 0.35, "0 to 0.3 eV": 0.29, "0 to 1.5 eV": 0.25}, "shares_at_the_fermi_level_percent": {"Cu 3d": 15, "Pt 5d": 10, "Zn 3d": 1, "the rest": 74}, "states_at_the_fermi_level_per_eV_per_atom_of_its_element": {"Pt 5d": 0.28, "Cu 3d": 0.1, "Zn 3d": 0.008}}, "ground_state": {"method": "r²SCAN", "program": "our DFT code", "energy_above_hull_meV_per_atom": 39, "magnetic_order": "none"}, "notes_on_the_results": {"notes": ["Within 1.5 eV of the Fermi level the density of states, per eV and atom and averaged over about 0.1 eV, is highest (0.36) at −0.20 eV. Within 1.5 eV of the Fermi level it is lowest (0.20) at the upper end of that range.", "The rest of the states lies in shells that aren't named, such as most elements' outer s, or in no orbital, as between the atoms. At the Fermi level it is so large that the named shells are a poor description. Most metals' empty p shells aren't projected on, so their neighbours' counts and shares take in part of that weight."]}, "run_times": {"this_property": ["Our DFT code, r²SCAN single point with density of states (9 atoms, 11×11×11 k-mesh, 20×20×20 k-mesh for the density of states): 32 s on 16 vCPUs (AMD EPYC)."]}}